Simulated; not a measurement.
{"formula": "CrFeGaC", "space_group": "P-3m1", "property": "altermagnetism and spin splitting", "method": {"name": "r²SCAN", "program": "dft", "known_error": "Its classing of a given order agreed with a second analysis for all 137 antiferromagnets in our tests, so it is as sure as the calculated order and structure."}, "notes": ["The remaining notes are on the crystal's structure and ground state.", "r²SCAN puts the magnetic metals Cr, Fe and Co too low in energy beside many of their compounds, so one that has been made can seem unstable, most of all where that element is among its competing phases.", "r²SCAN can give a metal moments that are too large, or that the real one lacks, and can choose the wrong order."], "caution": "The crystal's structure or ground state is in some doubt; see the notes after the results.", "values": {"is_altermagnet": false, "largest_spin_moment_within_a_sphere_μB": 2.01}, "structure": {"cell": {"a": 2.916, "c": 12.338}, "sites": [["Cr", "2d", "1/3", "2/3", 0.0857], ["Fe", "2d", "1/3", "2/3", 0.4206], ["Ga", "2d", "1/3", "2/3", 0.7412], ["C", "1a", 0, 0, 0], ["C", "1b", 0, 0, 0.5]], "relaxed_in": "r²SCAN", "starting_structure": "a calculated one from the Open Quantum Materials Database"}, "ground_state": {"method": "r²SCAN", "program": "dft", "energy_above_hull_meV_per_atom": 117, "magnetic_order": "antiferromagnetic"}, "notes_on_the_results": {"notes": ["In the calculated order, spins are parallel out to 2.58 Å, and opposed in all of the Cr–Cr pairs at 2.70 Å and in none at 2.92 Å. The real crystal's pattern can be another.", "It isn't an altermagnet, since a translation takes one spin's atoms to the other's, which makes the two spins' bands the same at every k-point. None of the orders that were searched is one.", "The remaining notes are on the crystal's structure and ground state.", "Against the structure on which the magnetic orders were first compared, the lowest one's relaxation strains the crystal by up to 1.2% and shifts atoms by up to 0.05 Å."]}}